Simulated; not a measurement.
{"formula": "BaGdZn3GaO7", "space_group": "P6_3mc", "property": "refractive index and optical absorption", "method": {"name": "r²SCAN by independent particles, moved to HSE06's gap, without excitons, local fields, phonons or spin–orbit coupling", "program": "dft", "known_error": "We have no test on magnets, and in our tests on 54 other crystals with direct gaps over 1.2 eV, it missed the refractive index measured below the gap by 3% on average."}, "notes": ["In a magnet one shift for all transitions is crude, and those within an ion's own shell, which colour many such crystals, are missing. r²SCAN misplaces the f levels of Gd, so the transitions from or to them are unreliable.", "The onsets share the error of HSE06's gap. In our tests on 31 oxides and halides of Zn, Cd, Ga, In, Ge, Sn or Sb, HSE06's gap was nearly always narrower than the measured one, by 0.55 eV on average.", "The remaining notes are on the crystal's structure and ground state.", "The gap in r²SCAN is typically 20 to 30% too narrow, by our tests.", "r²SCAN can choose the wrong magnetic order, or give one to a crystal that really has none."], "caution": "The crystal's structure or ground state is in some doubt; see the notes after the results.", "values": {"refractive_index_at_long_wavelengths": 1.88, "electronic_permittivity": 3.54, "refractive_index_at_589_nm": 1.92, "birefringence_at_long_wavelengths": 0.007, "birefringence_at_589_nm": 0.006, "abbe_number": 33, "onset_of_direct_absorption_at_1_per_μm_eV": 3.95, "onset_above_band_gap_eV": 0.07, "onset_of_direct_absorption_at_10_per_μm_eV": 5.04, "direct_absorption_at_589_nm_per_μm": 0, "efficiency_of_an_ideal_solar_cell_0.5_μm_thick_by_direct_absorption_percent": 0.1}, "structure": {"cell": {"a": 6.368, "c": 10.38}, "sites": [["Ba", "2b", "1/3", "2/3", 0], ["Gd", "2b", "1/3", "2/3", 0.3469], ["Zn", "6c", 0.1701, 0.8299, 0.6614], ["Ga", "2a", 0, 0, 0.4113], ["O", "2a", 0, 0, 0.2311], ["O", "6c", 0.1573, 0.8427, 0.4704], ["O", "6c", 0.4935, 0.5065, 0.2088]], "relaxed_in": "r²SCAN", "starting_structure": "a calculated one from the Open Quantum Materials Database"}, "ground_state": {"method": "r²SCAN", "program": "dft", "energy_above_hull_meV_per_atom": 0, "magnetic_order": "ferromagnetic", "kind_of_order_is_decided_in_this_method": false}, "notes_on_the_results": {"notes": ["Every transition is moved up by 1.21 eV, which makes the least direct gap 3.88 eV, as in HSE06. That is also its band gap.", "The transition across r²SCAN's least direct gap, at Γ, is allowed: its Kane energy 2|p|²/m is 3.2 eV, as a mean over polarisations (4.9 across c and 0.00 along c). That is summed over the 2 transitions within about 0.03 eV of the lowest. Another strong transition lies only 0.09 eV higher, and isn't counted.", "Some polarisation reaches 1 per μm at 3.91 eV, and at 4.00 eV all of them do, a spread of 0.09 eV. By axis, it is first reached at 3.91 eV across c and 4.00 eV along c.", "Up to 11 eV, the mean ε₂, smoothed, has a peak of 3.7 at 8.7 eV.", "The remaining notes are on the crystal's structure and ground state.", "The magnetic order is undecided, since the lowest states are too close to rank with confidence.", "The gap depends on the order: in r²SCAN and on the same k-points, another state, with opposed spins and no net moment, has a gap that is 0.06 eV wider."]}, "run_times": {"this_property": ["HSE06 single point (26 atoms, 32 k-points, spin-polarised): 4.1 min on 16 vCPUs (AMD EPYC).", "r²SCAN single point with independent-particle optics, 2 runs (26 atoms, 144 k-points, spin-polarised): 1.7 min (1 k-point for the optics, 75 empty bands) and 28 min (112 empty bands) on 16 vCPUs (AMD EPYC).", "Together these used 9.1 vCPU-hours."]}}